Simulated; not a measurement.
{"formula": "PbGaBrCl4", "space_group": "C2/m", "property": "refractive index and optical absorption", "method": {"name": "r²SCAN+rVV10 by independent particles, moved to HSE06's gap, without excitons, local fields, phonons or spin–orbit coupling", "program": "dft", "known_error": "In our tests on 54 crystals with direct gaps over 1.2 eV, it missed the refractive index measured below the gap by 3% on average, while Abbe numbers were about a quarter too high, and absorption near the edge was often only half the measured."}, "notes": ["Local fields would lower the index and the absorption most for light polarised perpendicular to its layers. In our tests on four layered semiconductors, that index less the one within the layers was 0.2 to 0.6 too high, so a large birefringence may be half the real one, and a small one many times too small or of the wrong sign. If p, d or f levels of Pb form a band edge, spin–orbit coupling mixes them, which can brighten a weak or forbidden transition, though not one that parity forbids, and can shrink the spread between polarisations.", "The onsets share the error of HSE06's gap. In our tests on ten halides of Tl or Pb, HSE06 without spin–orbit coupling missed the measured gap by 0.3 eV on average, either way.", "In our tests on five halides of Tl or Pb, HSE06's gap with the coupling was 0.4 to 1.0 eV narrower than the measured one.", "Coordinates of k are in the reciprocal axes of the conventional cell.", "The remaining notes are on the crystal's structure and ground state.", "Without spin–orbit coupling, the gap in r²SCAN+rVV10 of a halide of Tl or Pb is typically about 10% too narrow.", "With spin–orbit coupling a gap in r²SCAN+rVV10 is usually too narrow, so it needn't be nearer the real one than the gap without."], "caution": "Some of these results are doubtful; see the notes after them.", "values": {"refractive_index_at_long_wavelengths": 1.83, "electronic_permittivity": 3.33, "refractive_index_at_589_nm": 1.88, "refractive_index_at_589_nm_by_polarisation": {"along b": 1.83, "at 24° from a": 1.88, "at 47° from c": 1.92}, "birefringence_at_long_wavelengths": 0.082, "birefringence_at_589_nm": 0.091, "abbe_number": 23, "onset_of_direct_absorption_at_1_per_μm_eV": 4.47, "onset_above_band_gap_eV": 0.04, "onset_of_direct_absorption_at_10_per_μm_eV": 4.89, "direct_absorption_at_589_nm_per_μm": 0, "efficiency_of_an_ideal_solar_cell_0.5_μm_thick_by_direct_absorption_percent": 0.0}, "structure": {"cell": {"a": 11.52, "b": 9.194, "c": 9.511, "beta": 112.37}, "sites": [["Pb", "4i", 0.0629, 0, 0.2388], ["Ga", "4i", 0.3556, 0, 0.6519], ["Br", "4i", 0.1734, 0, 0.0205], ["Cl", "4i", 0.1583, 0, 0.6242], ["Cl", "4i", 0.3439, 0, 0.4173], ["Cl", "8j", 0.0372, 0.3165, 0.2144]], "relaxed_in": "r²SCAN+rVV10", "starting_structure": "a calculated one from the Alexandria database"}, "ground_state": {"method": "r²SCAN+rVV10", "program": "dft", "energy_above_hull_meV_per_atom": 43, "magnetic_order": "none"}, "notes_on_the_results": {"notes": ["Every transition is moved up by 0.59 eV, which makes the least direct gap 4.47 eV, as in HSE06. The band gap in HSE06 is 4.43 eV, and without phonons nothing is absorbed between the two.", "The transition across r²SCAN+rVV10's least direct gap, at a point near k = (0.01, 0.52, 0.5), is weak: its Kane energy 2|p|²/m is 0.74 eV, as a mean over polarisations. The first transition at that point whose mean Kane energy is 1 eV or more lies 0.47 eV higher.", "Some polarisation reaches 1 per μm at 4.47 eV, and at 4.65 eV all of them do, a spread of 0.18 eV. The first polarisation lies along b and the last at 44° from a, 90° apart.", "Up to 11 eV, the mean ε₂, smoothed by 0.1 eV, has peaks of 6.2 at 6.2 eV, 2.6 at 8.0 eV and 3.1 at 9.6 eV.", "Spin–orbit coupling, which is left out, narrows the least direct gap by 0.47 eV, and may move the onsets by as much."]}, "run_times": {"this_property": ["HSE06 single point with band energies (14 atoms, 12 k-points, bands at 4 k-points): 11 s on 16 vCPUs (AMD EPYC).", "r²SCAN+rVV10 single point with independent-particle optics (14 atoms, 45 k-points, 143 bands, k·p interpolation between the k-points): 2.2 min on 4 vCPUs (Intel Xeon).", "r²SCAN+rVV10 single point with independent-particle optics (14 atoms, 45 k-points, 1 k-point for the optics, 38 empty bands): 78 s on 4 vCPUs (Intel Xeon).", "Together these used 17 vCPU-minutes."]}}